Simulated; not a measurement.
{"formula": "MnRh2O4", "space_group": "Fd-3m", "property": "lattice thermal conductivity", "of": {"temperature_K": 300}, "method": {"name": "the phonons' Boltzmann equation with three-phonon, four-phonon and isotope scattering but none by spins, and wave-like tunnelling between branches, on forces from r²SCAN+U", "program": "The DFT code, phono3py 4.13 and FourPhonon 1.3, with our own scripts for the force constants", "known_error": "In our test of r²SCAN near 300 K on 44 crystals that are bonded in three dimensions, it lay typically 13% above single crystals' measured values and 50% above polycrystals', and one in ten was off by a factor of 2. None of those was a metal or a magnet, or held hydrogen."}, "notes": ["The crystal is taken as perfectly ordered, and any mixing of its elements on one kind of site, as in a solid solution, would usually lower the conductivity, and greatly if their masses differ widely.", "The conductivity is a mean over directions, for the perfect lattice as it is at 0 K, whether or not that survives to this temperature.", "The force constants were fitted to the forces in 44 randomly displaced supercells, with Born charges found by perturbation theory with PBEsol+U, on the crystal as relaxed in that, with a U of 3.9 eV on Mn.", "The forces are those of the antiferromagnetic state that was calculated, at 0 K. Heat that the spins carry is left out, and so is their scattering of phonons. That scattering would lower the lattice's part, above all where the spins are disordered. In our test at 300 K, MnF₂, MnO and MnTe, and NiO and Fe₂O₃ with a U, came out at 0.7 to 1.4 times their measured conductivities, but Cr₂O₃ at 3.4 times.", "The strongest bonds set the cubic forces' share, which says little of a loosely held atom.", "The carriers' medians are weighted by the heat that each mode carries, and that of the free path needn't be the product of the other two. These medians follow whichever modes still carry the heat, so more scattering can raise them.", "Branches are counted from the lowest at each wavevector.", "The phonons' mesh has 729 wavevectors, and a listed mode's share of the heat is that of all its equivalent wavevectors together. The modes nearest Γ also stand for the longer waves that the mesh misses, so their shares, and those of the lowest frequencies, depend on the mesh.", "Tunnelling between branches is in the conductivity, and is left out of the shares of the heat and of the medians.", "The grains' walls are taken to scatter every phonon.", "The heat capacity and the diffusivity too are the vibrations' alone.", "Wavevectors q are in the reciprocal axes of the conventional cell.", "The remaining notes are on the crystal's structure and ground state.", "In our tests on oxides, the gap in r²SCAN with a U missed measured ones by 0.5 eV on average, and was about as often too wide as too narrow.", "r²SCAN+U can choose the wrong magnetic order, or give one to a crystal that really has none."], "structure": {"origin_choice": 2, "cell": {"a": 8.634}, "sites": [["Mn", "8a", 0.125, 0.125, 0.125], ["Rh", "16d", 0.5, 0.5, 0.5], ["O", "32e", 0.2627, 0.2627, 0.2627]], "relaxed_in": "r²SCAN+U (U = 1.7 eV on Mn)", "starting_structure": "a calculated one from the Materials Project"}, "values": {"conductivity_W_per_m_K": 45, "isotopically_pure_conductivity_W_per_m_K": 45, "conductivity_in_100_nm_grains_W_per_m_K": 19, "frequency_below_which_heat_is_carried_in_100_nm_grains_cm-1": {"50%": 124, "90%": 251}, "percent_of_heat_by_the_lowest_three_branches_in_100_nm_grains": 55, "lattice_thermal_diffusivity_mm2_per_s": 17, "isochoric_heat_capacity_MJ_per_m3_K": 2.71, "heat_carriers": {"median_free_path_nm": 150, "median_speed_km_per_s": 3.1, "median_lifetime_ps": 37, "percent_of_heat_capacity_that_carries_half_the_heat": 1.7}, "frequency_below_which_heat_is_carried_cm-1": {"50%": 81, "90%": 205}, "percent_of_heat_by_frequency_cm-1": {"0 to 25": 6, "25 to 50": 23, "50 to 75": 16, "75 to 100": 18, "100 to 125": 11, "125 to 150": 5, "150 to 175": 5, "175 to 200": 4, "200 to 225": 4, "225 to 250": 3, "over 250": 5}, "percent_of_heat_by_branch": {"1": 23, "2": 31, "3": 22, "4": 2, "5": 4, "6": 1, "7 to 42": 16}, "modes_that_carry_the_most_heat": [{"branch": 3, "at": "q = (1/9, 1/9, 1/9)", "equivalent_wavevectors": 8, "frequency_cm-1": 47, "speed_km_per_s": 6.3, "lifetime_ps": 120, "percent_of_heat": 5.5}, {"branch": 2, "at": "q = (2/9, 0, 0)", "equivalent_wavevectors": 6, "frequency_cm-1": 26, "speed_km_per_s": 3.1, "lifetime_ps": 460, "percent_of_heat": 3.6}, {"branch": 1, "at": "q = (2/9, 0, 0)", "equivalent_wavevectors": 6, "frequency_cm-1": 26, "speed_km_per_s": 3.1, "lifetime_ps": 460, "percent_of_heat": 3.6}, {"branch": 2, "at": "q = (1/3, 1/9, 1/9)", "equivalent_wavevectors": 24, "frequency_cm-1": 42, "speed_km_per_s": 3.0, "lifetime_ps": 140, "percent_of_heat": 3.2}, {"branch": 3, "at": "q = (1/3, 1/9, 1/9)", "equivalent_wavevectors": 24, "frequency_cm-1": 86, "speed_km_per_s": 5.8, "lifetime_ps": 37, "percent_of_heat": 3.0}, {"branch": 2, "at": "q = (2/9, 2/9, 0)", "equivalent_wavevectors": 12, "frequency_cm-1": 37, "speed_km_per_s": 3.1, "lifetime_ps": 230, "percent_of_heat": 2.9}, {"branch": 1, "at": "q = (1/9, 1/9, 1/9)", "equivalent_wavevectors": 8, "frequency_cm-1": 20, "speed_km_per_s": 2.7, "lifetime_ps": 340, "percent_of_heat": 2.8}, {"branch": 2, "at": "q = (1/9, 1/9, 1/9)", "equivalent_wavevectors": 8, "frequency_cm-1": 20, "speed_km_per_s": 2.7, "lifetime_ps": 340, "percent_of_heat": 2.8}], "heat_capacity_weighted_anharmonic_linewidth_percent_of_frequency": 0.33, "cubic_forces_at_classical_thermal_displacements_percent_of_harmonic": 15, "four_phonon_percent_of_heat_carrying_phonons_scattering": 6, "tunnelling_percent_of_conductivity": 1}, "ground_state": {"method": "r²SCAN+U", "program": "dft", "energy_above_hull_meV_per_atom": 0, "magnetic_order": "antiferromagnetic"}, "notes_on_the_results": {"notes": ["The conductivity would be 7% higher without four-phonon scattering, and unchanged in the relaxation-time approximation.", "Our own correction for the longest sound waves, which phono3py's mesh samples poorly, gives 11% of the conductivity.", "By the fitted force constants, the lowest optical mode at Γ is 175 cm⁻¹, with 85% of its kinetic energy on Rh and 15% on O; and the lowest mode of the waves that double the cell, at L, is 83 cm⁻¹, moving the atoms mostly across the wavevector, with 66% of its kinetic energy on Rh, 21% on O and 13% on Mn.", "A separate calculation of its harmonic spectrum, by frozen waves, found no imaginary mode at its own wavevectors."]}, "run_times": {"this_property": ["Drawing of randomly displaced supercells: 1 s on 4 vCPUs (AMD EPYC).", "r²SCAN+U single point, 35 runs (spin-polarised): from 28 s (42 atoms, 12 k-points) to 4.6 min (56 atoms, 12 k-points) on 4 vCPUs, summing to 53 min.", "r²SCAN+U single point, 12 runs (spin-polarised): from 28 s (70 atoms, 9 k-points) to 2.2 min (70 atoms, 12 k-points) on 16 vCPUs, summing to 10 min.", "r²SCAN+U single point (70 atoms, 9 k-points, spin-polarised): 4 s on one H100 GPU.", "PBEsol+U single point, 2 runs (14 atoms, spin-polarised): 10 s (4×4×4 k-mesh) and 23 s (6×6×6 k-mesh) on 4 vCPUs (Intel Xeon).", "PBEsol+U relaxation (14 atoms, 5×5×5 k-mesh, spin-polarised, 5 steps): 12 s on 4 vCPUs (AMD EPYC 9R45).", "PBEsol+U single point with band energies, 3 runs (14 atoms, 6×6×6 k-mesh, spin-polarised): from 13 s (bands at 26 k-points) to 32 s (bands at 47 k-points) on 4 vCPUs, summing to 67 s.", "PBEsol+U DFPT permittivity and Born charges with their ground state (14 atoms, 5×5×5 k-mesh, 6×6×6 k-mesh for the field's response in a reduced basis, spin-polarised): 3.4 min on 4 vCPUs (Intel Xeon Platinum 8488C).", "phono3py and FourPhonon, phonon Boltzmann transport with three-phonon scattering and randomly sampled four-phonon processes, after a fit of force constants to given forces (14 atoms, 729 three-phonon q-points): 92 s on 16 vCPUs (AMD EPYC).", "Together these used 7.0 vCPU-hours and 4 s of an H100."]}}